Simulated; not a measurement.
{"formula": "Tl3TbEr2Te6", "space_group": "C2/m", "property": "relaxed structure and formation energy", "method": {"name": "r²SCAN+rVV10", "program": "our DFT code"}, "notes": ["A learned potential took the relaxation's first steps, and DFT finished it. No distortion of lower symmetry was looked for, except any that an order of spins or orbitals brings, so the crystal may be unstable against one.", "The values with spin–orbit coupling rest on a further run, with no atom moved. All the others leave it out. In our tests on six compounds, our DFT code and VASP differed by 0.01 eV per atom on average in the coupling's effect on the formation energy.", "The hull is built from a list of measured and predicted phases of these elements, in the same method. Most of those were relaxed by a learned potential and then loosely by DFT, which in a few left the potential's cell as it was.", "A label such as Tl1 counts that element's sites, in the structure's order.", "Our list of phases has no other structure of this formula, so none was compared.", "Tb and Er are calculated as trivalent, with their 4f electrons held in the core, so those moments and levels are left out. Their PAW files are pslibrary's, regenerated with an added f projector that was set by agreement with VASP.", "Holding 4f in the core leaves false steps in formation energy from one lanthanide to the next. The energy above the hull mostly cancels these steps. A frozen 4f shell overstates the lanthanides' contraction. In our r²SCAN tests against measured cells, insulators' volumes were typically 2% too large with Pr or Nd and 1 to 2% too small with Dy to Tm, against 0.5% too large with Y, La or Lu.", "Without spin–orbit coupling, a narrow gap in r²SCAN+rVV10 of a compound of Sb, Te, Hg or Tl can be too wide as well as too narrow.", "With spin–orbit coupling a gap in r²SCAN+rVV10 is usually too narrow, so it needn't be nearer the real one than the gap without.", "Its values with spin–orbit coupling are our DFT code's without it, plus the changes that VASP finds in r²SCAN, since our DFT code can't add it with our PAW files that hold 4f electrons in the core."], "structure": {"cell": {"a": 7.596, "b": 13.155, "c": 8.478, "beta": 107.37}, "sites": [["Tl", "2a", 0, 0, 0], ["Tl", "4g", 0, 0.3346, 0], ["Tb", "2d", 0, 0.5, 0.5], ["Er", "4h", 0, 0.1668, 0.5], ["Te", "4i", 0.2346, 0, 0.7135], ["Te", "8j", 0.2398, 0.3318, 0.7145]], "relaxed_in": "r²SCAN+rVV10", "before_relaxation": {"source": "a calculated one from the Alexandria database", "space_group": "C2/m", "cell": {"a": 7.685, "b": 13.312, "c": 8.581, "beta": 107.37}, "sites": [["Tl", "2a", 0, 0, 0], ["Tl", "4g", 0, 0.3342, 0], ["Tb", "2d", 0, 0.5, 0.5], ["Er", "4h", 0, 0.1668, 0.5], ["Te", "4i", 0.2343, 0, 0.7117], ["Te", "8j", 0.239, 0.3319, 0.7124]]}}, "values": {"formation_energy_eV_per_atom": -1.226, "energy_above_hull_meV_per_atom": 0, "band_gap_eV": 0.74, "gap_is_direct": false, "least_direct_gap_eV": 1.34, "density_g_per_cm3": 7.69, "volume_Å3_per_atom": 33.69, "magnetic_order_without_4f_moments": "none", "formation_energy_with_spin_orbit_eV_per_atom": -1.188, "band_gap_with_spin_orbit_eV": 0.61, "least_direct_gap_with_spin_orbit_eV": 1.09, "dimensions_of_bonding": 3, "is_polar": false, "nearest_neighbours_Å": {"Er–Te": 3.06, "Tb–Te": 3.09, "Tl–Te": 3.41}, "neighbours": {"Tl1": "6 Te (2 at 3.41 and 4 at 3.44 Å) [TlTe₆ octahedron, angles 79 to 101°]", "Tl2": "6 Te (2 at 3.42, 2 at 3.43 and 2 at 3.44 Å) [TlTe₆ octahedron, angles 79 to 101°]", "Tb": "6 Te at 3.09 Å [TbTe₆ octahedron]", "Er": "6 Te at 3.06 Å [ErTe₆ octahedron]", "Te1": "2 Er at 3.06 Å, 1 Tb at 3.09 Å and 3 Tl (1 at 3.41 and 2 at 3.43 Å)", "Te2": "2 Er at 3.06 Å, 1 Tb at 3.09 Å and 3 Tl (1 at 3.42 and 2 at 3.44 Å)"}, "lowest_mixture_of_other_formulas": [{"formula": "TlErTe2", "space_group": "R-3m", "share_of_atoms": 0.667, "formation_energy_eV_per_atom": -1.218, "structure_is_from": "the Materials Project"}, {"formula": "TlTbTe2", "space_group": "R-3m", "share_of_atoms": 0.333, "formation_energy_eV_per_atom": -1.243, "structure_is_from": "the Materials Project"}], "energy_above_that_mixture_meV_per_atom": 0}, "notes_on_the_results": {"notes": ["Through its 6 Te, each Tl shares edges with 6 Tl, 2 Tb and 4 Er, and corners with 2 Tb and 4 Er. Through its 6 Te, Tb shares edges with 6 Tl and 6 Er, and corners with 6 Tl. Through its 6 Te, Er shares edges with 6 Tl, 3 Tb and 3 Er, and corners with 6 Tl.", "The formation energy is relative to hcp Tl, hcp Tb (taken without spin, though weak 5d moments would lower that metal by about 20 meV per atom in r²SCAN with 4f frozen), hcp Er (taken without spin, though weak 5d moments would lower that metal by about 20 meV per atom in r²SCAN with 4f frozen) and trigonal Te.", "No moments survive from a start with parallel spins.", "The band gap is indirect, from the zone-boundary point k = (0, 0, 0.5) to a point near k = (0.53, 0.4, −0.4). The least direct gap lies at a point near k = (0, 0.1, 0.5). Here k is in the reciprocal axes of the conventional cell.", "In VASP's r²SCAN, the gap with spin–orbit coupling is 0.66 eV, against 0.78 eV without it. Its band edges weren't searched for again with spin–orbit coupling, so its gap with that may be too wide."], "on_the_method": {"known_error": "On compounds with a large volume per atom in our tests, it missed measured formation enthalpies by 0.06 eV per atom and volumes by 1.7% on average. Its competing phases and elements may have used any of our builds. Put on one zero, their energies agreed within 0.13 meV per atom in nine of ten, but about one magnetic run in fifty ended in another state."}}, "run_times": {"relaxation_and_ground_state": ["The learned potential PET-OMat, first guess at the structure, which DFT may not use (12 atoms): 6 s on 4 vCPUs (AMD EPYC).", "Our DFT code, r²SCAN+rVV10 single point (12 atoms, 3×3×3 k-mesh, spin-polarised): 33 s on 4 vCPUs (Intel Xeon).", "Our DFT code, r²SCAN+rVV10 relaxation, 2 runs (12 atoms): 14 s (3×3×3 k-mesh, 6 steps) and 14 s (100 k-points, 2 steps) on 16 vCPUs (Intel Xeon).", "Our DFT code, r²SCAN+rVV10 single point with band energies, 3 runs (12 atoms, 63 k-points): from 21 s (bands at 47 k-points) to 23 s (bands at 119 k-points) on 16 vCPUs (Intel Xeon), summing to 65 s."]}}